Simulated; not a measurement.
{"formula": "EuOs4Sb12", "space_group": "Im-3", "property": "relaxed structure and ground state", "method": {"name": "BLYP", "program": "dft", "in_general": "The crystal is relaxed with density functional theory in a plane-wave PAW code, using BLYP, a GGA functional, with spin. DFT starts from a learned potential's guess (PET-MAD or PET-OMat) where that lies near the starting structure, and from the starting structure too where the guess goes far. A few collinear magnetic orders are tried wherever a moment survives, and the relaxation keeps the starting symmetry unless such an order lowers it. All this is at 0 K, for perfectly ordered crystals, without zero-point energy, spin–orbit coupling, a Hubbard U or long-range dispersion forces."}, "notes": ["Eu's 4f electrons are in the valence. Functionals often place such levels poorly, and we haven't tested BLYP on them."], "structure": {"cell": {"a": 9.634}, "sites": [["Eu", "2a", 0, 0, 0], ["Os", "8c", 0.25, 0.25, 0.25], ["Sb", "24g", 0, 0.1564, 0.3379]], "relaxed_in": "BLYP", "starting_structure": "a calculated one from the Materials Project", "before_relaxation": {"space_group": "Im-3", "cell": {"a": 9.659}, "sites": [["Eu", "2a", 0, 0, 0], ["Os", "8c", 0.25, 0.25, 0.25], ["Sb", "24g", 0, 0.1569, 0.3396]]}}, "values": {"volume_Å3_per_atom": 26.3, "density_g_per_cm3": 8.82, "formation_energy_eV_per_atom": -0.051, "band_gap_eV": 0.0, "magnetic_order": "ferromagnetic", "net_spin_moment_μB_per_formula_unit": 6.2, "largest_atomic_spin_moment_μB": 6.84}, "notes_on_the_results": {"notes": ["Relaxed EuOs₄Sb₁₂: space group Im-3, 17 atoms in the primitive cell, 26.30 Å³ per atom, 8.82 g/cm³", "Neighbours: Eu has 12 Sb at 3.59 Å [distorted icosahedron]. Os has 6 Sb at 2.71 Å [octahedron, angles 85 to 95°]. Sb has 2 Os at 2.71 Å (126° apart), 2 Sb at 3.01 and 3.12 Å and 1 Eu at 3.59 Å.", "Formation energy: −0.051 eV per atom, from bcc Eu (space group Im-3m, antiferromagnetic in BLYP), hcp Os (space group P6_3/mmc) and rhombohedral Sb (space group R-3m).", "Magnetism: ferromagnetic, with a net moment of 6.20 μB per formula unit (μ₀M = 0.162 T). The moments within atomic spheres, whose radii are about 0.4 of each atom's shortest bond and so grow with it, are Eu 6.84, Os −0.08 μB.", "This is the lowest state found from three collinear starts. On the structure relaxed from parallel spins, rougher runs with fewer k-points give the states these energies in meV per Eu, by the share of Eu–Eu pairs that are opposed: parallel, 0; half at 8.34 Å, +7.9; all at 8.34 Å, +8.8. With the full k-points, and relaxed only where that promised a gain, the best other state lies 8.0 meV per Eu higher.", "Band gap (BLYP): none, so it is a metal. The density of states at the Fermi level, averaged over about 0.1 eV, is 1.04 per eV per atom. Its spin polarisation is 21%, in favour of the majority spin."]}, "run_times": {"this_calculation": ["BLYP single point, 4 runs (17 atoms, spin-polarised): from 11 s (3×3×3 k-mesh) to 19 s (128 k-points, light settings) on 4 vCPUs, summing to 64 s.", "BLYP single point, 4 runs (spin-polarised): from 14 s (34 atoms, 54 k-points, light settings) to 92 s (34 atoms, 64 k-points, light settings) on 16 vCPUs (AMD EPYC), summing to 3.2 min.", "BLYP relaxation (17 atoms, 5×5×5 k-mesh, spin-polarised, 6 steps): 33 s on 16 vCPUs (AMD EPYC).", "BLYP single point with band energies (17 atoms, 6×6×6 k-mesh, bands at 35 k-points, spin-polarised): 15 s on 16 vCPUs (AMD EPYC).", "Together these used 68 vCPU-minutes."]}}